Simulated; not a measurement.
{"formula": "MgSiP2", "space_group": "I-42d", "property": "point defect", "of": {"defect": "As on Si's site"}, "method": {"name": "HSE06 supercell at one k-point, with the atoms held where r²SCAN left them after a search in PBEsol, and corrected for its size", "program": "VASP 6.6.1, with our DFT code for the band gap and the permittivities, and pydefect 0.10.1 for the correction", "known_error": "Twenty donors' levels were 0.13 eV from measured ones on average, but the eight deeper than 0.1 eV were 0.3 off and the worst 1.2."}, "notes": ["Charges from +1 to −1 were calculated, in a supercell of 48 atoms whose images lie 10.4 Å apart. There, at one mean-value k-point, away from Γ, VASP relaxed nine defect structures with PBEsol, and then, with r²SCAN, the best at each charge that the defect held. A relaxation stops, often at its first step in the second functional, once it is predicted to gain under 4 meV more in the first or 8 meV in the second, and that gain is counted. One that runs out of steps may have up to 50 meV left. The size correction (after Kumagai and Oba) uses a static permittivity of 10.0 to 10.4 by axis.", "Only the nearest neighbours are listed, so longer bonds may be left out.", "The remaining notes are on the crystal's structure and ground state.", "The gap in r²SCAN is typically 20 to 30% too narrow, by our tests."], "values": {"host_band_gap_eV": 2.0, "stable_charges": [1, 0], "transition_levels": [{"charges": "+1/0", "above_valence_band_eV": 1.76, "below_conduction_band_eV": 0.25}]}, "structure": {"cell": {"a": 5.722, "c": 10.192}, "sites": [["Mg", "4a", 0, 0, 0], ["Si", "4b", 0, 0, 0.5], ["P", "8d", 0.2927, 0.25, 0.125]], "relaxed_in": "r²SCAN", "starting_structure": "a calculated one from the Open Quantum Materials Database"}, "ground_state": {"method": "r²SCAN", "program": "our DFT code", "energy_above_hull_meV_per_atom": 0, "magnetic_order": "none"}, "notes_on_the_results": {"notes": ["VASP then ran HSE06 on three of the defect's structures and on the perfect cell, with the atoms held. Those are the states that were stable in r²SCAN or might become so, and the hybrid hasn't tested any other charge. The valence-band top is the perfect cell's highest level, moved by r²SCAN's step from its k-point to the true top, and the gap of 2.0 eV is HSE06's by our DFT code.", "As the Fermi level rises through the gap, the defect's charge goes from +1 to 0. (+1/0) lies 1.76 eV above the valence-band top and 0.25 eV below the conduction-band bottom. No negative state was found to be stable in the gap (though the crossing (0/−1) lies only 0.07 eV inside the conduction band).", "Counting from the valence-band top, the study from r²SCAN's energies, in the same gap, has (+1/0) at 1.65 eV.", "At a charge of +1, it has 4 P at 2.33 Å, where Si had 4 P at 2.25 Å. At a charge of 0, with one unpaired electron and 81% of the atoms' spin on one As and four P, it has 4 P at 2.39 Å, where Si had 4 P at 2.25 Å."]}, "run_times": {"this_property": ["Our DFT code, r²SCAN single point (8 atoms, 75 k-points): 5 s on 4 vCPUs (AMD EPYC).", "Our DFT code, HSE06 single point with band energies (8 atoms, 75 k-points, bands at 4 k-points): 31 s on 16 vCPUs (AMD EPYC).", "Our DFT code, r²SCAN single point with band energies (8 atoms, 5×5×5 k-mesh, bands at 4 k-points): 7 s on 4 vCPUs (AMD EPYC).", "Our DFT code, r²SCAN DFPT Γ-point phonons, permittivity and Born charges with their ground state (8 atoms, 5×5×5 k-mesh, 5×5×5 k-mesh for the density and further k-points of its own for the field's response): 1.8 min on 4 vCPUs (Intel Xeon).", "pydefect, finite-size charge corrections, 14 runs: 2 to 3 s each on 4 vCPUs, summing to 30 s.", "Its runs, timed or not, include those on the perfect crystal, and the semilocal search for the defect's structures."]}}